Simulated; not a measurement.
{"fragment": "H", "formula": "H", "covered_by": "O*, 6 in the cell, or 5.5 a nm²", "face": "Ir(211)", "about": "Part of a network of reactions for the thermal atomic layer deposition of Ir on itself. The slab was cut from the crystal at rev-vdW-DF2's lattice (a = 3.859 Å), and is 8.5 Å thick, with its lowest 50% of atoms held. It has (111) terraces three atoms wide, between (100) steps. In rev-vdW-DF2's tests of this slab with Cl, CO and an adatom, a finer k-mesh than the energies' moved an energy of adsorption by up to 0.008 eV (0.4%), a wider cell (where the site was the same) by 0.009 eV (0.5%), and more held layers by 0.02 eV (1.2%), where the percentages are of those energies' mean size.", "method": "Plane-wave PAW DFT in our DFT code. rev-vdW-DF2 made the structures and vibrations, from starts that learned potentials proposed, and r²SCAN+rVV10, optB88-vdW and RPBE are single points on those structures. optB88-vdW is close kin to rev-vdW-DF2, so their agreement shows little. RPBE has no dispersion, so it binds large fragments too weakly, to the slab and to each other. A star marks what is adsorbed. Energies are electronic, with no zero-point energy unless they say so. PET-MAD ran with D3 dispersion. The slab is Ir72, with its lowest 36 atoms held, in a cell of 1.09 nm² by 22.5 Å, with a dipole correction. Its k-mesh is 2×2 shifted for structures and 3×3 shifted for energies, which are extrapolated from a Gaussian smearing of 0.2 eV. Each energy had a search for lower electronic states. rev-vdW-DF2's also tested for a magnet, and the other methods have spin only where it found one. In a bond or a structure the slab's atoms are marked (s) and the layer's (l), and z is from the slab's highest atom under the layer alone. Atoms count as bonded within 1.22 times the sum of their covalent radii plus 0.1 Å, and hollows of different stacking aren't told apart. Wavenumbers are with the slab held still, so by the reduced mass the stretch of a bond to one of its atoms is too low, by up to about half where that atom is much the lighter. The layer is held still too, so the stretch of a heavy atom's bond to one of its light atoms can be several times too low. The layer's copies are spectators, and whatever the equation names is added to them. Every structure has that same count, which stay whole on the slab but are arranged anew, and its energy is taken against the layer alone, as its own search arranged it, which needn't be the lowest way. What is added can squeeze the spectators into the rest of a small cell, which can cost more than on a wide face at this coverage. Only a metal atom that is added, bare or in a complex, may bond to spectators, and not if one of its ligands is their like. Any other bond to one counts as another species, and so as another step. Whether such a layer would form, or last at a process's temperature, isn't tested here.", "the_layer_alone_in_rev-vdW-DF2": {"copies_by_their_bonds": {"O to 2 Ir": 4, "O to 3 Ir": 2}}, "known_errors": ["Against 9 binding energies of H, O and small molecules on Ru, Rh and Ir, derived from measurements, the mean absolute error was 0.33 eV (29% of the mean size) in rev-vdW-DF2, 0.49 (43%) in r²SCAN+rVV10, 0.33 (29%) in optB88-vdW and 0.29 (25%) in RPBE. In rev-vdW-DF2, all of them were too strong. RPBE's error is mostly that of NH₃ and two alkanes, which it binds too weakly or not at all. In rev-vdW-DF2, 7 differences between them of over 0.2 eV (0.61 on average) were 25% off, and 100% had the right sign. So rev-vdW-DF2 missed our pass mark (0.2 eV and 25%, with differences under 50% off and 85% right in sign). Trends between faces are barely tested. No measured case had a halogen, a precursor or a large ligand, or was on Mo or a compound.", "That check is of clean faces. Among spectators only two values were checked, water's binding among O on Ru and CO's barrier to burning among O on Rh (with 0.44 of a layer, against the measured 0.5), and the mean absolute error was 0.18 eV (20% of the mean size) in rev-vdW-DF2, 0.33 (37%) in r²SCAN+rVV10, 0.18 (21%) in optB88-vdW and 0.27 (30%) in RPBE. These are too few for a pass.", "A lower arrangement may exist. A fragment that is no step's reactant has seldom had such a start.", "Of 161 random states and tops on covered faces, a search twice as long from another seed found one lower by over 0.1 eV for 29 (18%), by 1.12 eV at most, and only a higher one for 25. It found one for 1 of the 2 that had none.", "In 14 random cases with no spin in the narrower cells, VASP's r²SCAN+rVV10 gave the saddles' heights over their two ends within 0.008 eV of this program's on average (1.0% of their mean size), and 0.04 eV at worst."], "search": "The learned potential PET-MAD relaxed 68 starts, and then 32 changes to the lowest. Some were set aside, as it bonded to a spectator (6 starts). Another learned potential relaxed the lowest again. DFT relaxed 5 of the proposed structures.", "reaction": "0.5 H2(g) → H*", "its_energy_eV": {"covered": {"rev-vdW-DF2": -0.43, "r²SCAN+rVV10": -0.55, "optB88-vdW": -0.39, "RPBE": -0.33, "range": "0.22 eV, 52% of their mean size (0.16 eV without RPBE)", "signs": "agree"}, "clean": {"rev-vdW-DF2": -0.77, "r²SCAN+rVV10": -0.91, "optB88-vdW": -0.71, "RPBE": -0.65}}, "rise_from_the_clean_face_eV": {"rev-vdW-DF2": 0.33, "r²SCAN+rVV10": 0.36, "optB88-vdW": 0.33, "RPBE": 0.32, "range": "0.04 eV, 12% of their mean size (0.03 eV without RPBE)", "signs": "agree"}, "in_rev-vdW-DF2": {"bonded": "H to 2 Ir", "bonded_on_the_clean_face": "H to 2 Ir", "bonds_to_the_slab_Å": {"H1–Ir(s)": [1.77, 1.81]}, "bader_charge_e": -0.1, "work_function_eV": {"the_layer_alone": 6.39, "with_it": 6.41}, "wavenumbers_cm-1": "401 902 1454", "to_the_nearest_spectators_Å": ["H1–O(l) 2.68", "H1–O(l) 2.88", "H1–O(l) 2.98"], "structure_Å": "H1 0.00 0.00 1.00; Ir(s) -1.40 0.45 -0.04; Ir(s) 0.68 -1.25 -0.05; O(l) -2.20 1.49 1.32; O(l) 2.13 -1.93 1.13; O(l) -0.57 -2.91 0.65"}, "run_times": ["a search for a fragment's layers with the learned potential PET-MAD (94 atoms): 4,144 s on 16 vCPUs (AMD EPYC).", "anneals by molecular dynamics, and relaxations with a learned potential, and not DFT (78 atoms): 86 s on one shared H100.", "relaxations with a learned potential, and not DFT, 2 runs (78 to 79 atoms): 1 s each on one shared H100.", "rev-vdW-DF2 relaxation of a slab in our DFT code, 10 runs (78 to 79 atoms): 64 to 182 s each on 16 vCPUs (AMD EPYC, Intel Xeon).", "rev-vdW-DF2 single point on a slab in our DFT code, with a search for lower electronic states, 5 runs (78 to 79 atoms): 50 to 905 s each on 16 vCPUs (AMD EPYC, Intel Xeon).", "a search for a fragment's poses with the learned potential PET-MAD (73 atoms): 38 s on 16 vCPUs (AMD EPYC).", "a search for a fragment's poses among spectators with the learned potential PET-MAD (79 atoms): 167 s on 16 vCPUs (AMD EPYC).", "r²SCAN+rVV10 single point on a slab in our DFT code, with a search for lower electronic states, 2 runs (78 to 79 atoms): 308 to 582 s each on 16 vCPUs (Intel Xeon).", "optB88-vdW single point on a slab in our DFT code, with a search for lower electronic states, 2 runs (78 to 79 atoms): 55 to 71 s each on 16 vCPUs (AMD EPYC, Intel Xeon).", "RPBE single point on a slab in our DFT code, with a search for lower electronic states, 2 runs (78 to 79 atoms): 70 to 74 s each on 16 vCPUs (Intel Xeon).", "rev-vdW-DF2 force constants of an adsorbate by finite differences in our DFT code (79 atoms): 262 s on 16 vCPUs (Intel Xeon)."]}